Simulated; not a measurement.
{"formula": "Fe2Si", "space_group": "P-62m", "property": "relaxed structure and formation energy", "method": {"name": "r²SCAN", "program": "dft", "known_error": "On magnetic metals in our tests, it missed measured formation enthalpies by 0.08 eV per atom and volumes by 2% on average. Its competing phases and elements may have used one too. Put on one zero, their energies agreed within 0.13 meV per atom in nine of ten, but about one magnetic run in fifty ended in another state."}, "notes": ["A learned potential took the relaxation's first steps, and DFT finished it. No distortion of lower symmetry was looked for, except any that an order of spins or orbitals brings, so the crystal may be unstable against one.", "The hull is built from a list of measured and predicted phases of these elements, in the same method. Most of those were relaxed by a learned potential and then loosely by DFT, which in a few left the potential's cell as it was.", "In our tests the cohesive energies of 22 transition metals missed by 0.4 eV per atom on average, and a compound carries its elements' errors in proportion.", "The states at the Fermi level are averaged over about 0.1 eV.", "A label such as Fe1 counts that element's sites, in the structure's order.", "The formation energy is relative to ferromagnetic bcc Fe and diamond Si.", "r²SCAN puts the magnetic metals Cr, Fe and Co too low in energy beside many of their compounds, so one that has been made can seem unstable, most of all where that element is among its competing phases. In our tests, the formation energies of CoSb, Co₂P, Zr₂Co, HfCo₂, FeGe, FeSi and Cr₃Si lay about 0.1 to 0.2 eV per atom above measured ones, but those of Pt's alloys with Cr or Fe (CrPt₃, FePt, FePt₃ and Fe₃Pt) lay about as far below.", "r²SCAN can give a metal moments that are too large, or that the real one lacks, and can choose the wrong order."], "values": {"formation_energy_eV_per_atom": -0.223, "energy_above_hull_meV_per_atom": 14, "cohesive_energy_eV_per_atom": 4.89, "band_gap_eV": 0.0, "states_at_fermi_level_per_eV_per_atom": 0.42, "unenhanced_sommerfeld_coefficient_mJ_per_K2_per_mol_of_atoms": 0.99, "density_g_per_cm3": 6.71, "volume_Å3_per_atom": 11.53, "magnetic_order": "ferromagnetic", "kind_of_order_is_decided_in_this_method": true, "net_moment_μB_per_formula_unit": 4.29, "dimensions_of_bonding": 3, "is_polar": false, "nearest_neighbours_Å": {"Fe–Si": 2.26}, "neighbours": {"Fe1": "5 Si (4 at 2.46 and 1 at 2.48 Å) and 6 Fe (2 at 2.62 and 4 at 2.66 Å)", "Fe2": "4 Si (2 at 2.26 and 2 at 2.35 Å) and 6 Fe (2 at 2.62 and 4 at 2.66 Å)", "Si1": "9 Fe (6 at 2.26 and 3 at 2.48 Å)", "Si2": "9 Fe (3 at 2.35 and 6 at 2.46 Å)"}, "shortest_distances_of_other_pairs_Å": {"Si–Si": 2.99}, "lowest_mixture_of_other_formulas": [{"formula": "Fe3Si", "space_group": "Pm-3n", "share_of_atoms": 0.667, "formation_energy_eV_per_atom": -0.217, "structure_is_from": "our own calculations"}, {"formula": "FeSi", "space_group": "P2_13", "share_of_atoms": 0.333, "formation_energy_eV_per_atom": -0.276, "structure_is_from": "the Materials Project"}], "energy_above_that_mixture_meV_per_atom": 14}, "measured": ["Measured on Fe2Si (phase not stated): density 7 g/cm³.", "Measured on Fe2Si (phase not stated): formation enthalpy -77.9 kJ/mol, or -0.269 eV/atom.", "Measured on Fe2Si (phase not stated): formation enthalpy -77.9 kJ/mol."], "structure": {"cell": {"a": 6.334, "c": 2.987}, "sites": [["Fe", "3f", 0.3918, 0, 0], ["Fe", "3g", 0.732, 0, 0.5], ["Si", "1a", 0, 0, 0], ["Si", "2d", "1/3", "2/3", 0.5]], "relaxed_in": "r²SCAN", "before_relaxation": {"source": "a calculated one from the Open Quantum Materials Database", "space_group": "P-62m", "cell": {"a": 6.378, "c": 2.934}, "sites": [["Fe", "3f", 0.387, 0, 0], ["Fe", "3g", 0.7258, 0, 0.5], ["Si", "1a", 0, 0, 0], ["Si", "2d", "1/3", "2/3", 0.5]]}}, "notes_on_the_results": {"notes": ["The Fe₃Si in the mixture lies 15 meV per atom below a measured form, which is in space group Fm-3m (COD 9015475).", "Another structure of this formula, one from the Materials Project in space group P-3m1, lies 14 meV per atom above the crystal."]}, "run_times": {"relaxation_and_ground_state": ["The learned potential PET-OMat, first guess at the structure, which DFT may not use (9 atoms): 9 s on 4 vCPUs (AMD EPYC).", "r²SCAN single point, 14 runs (9 atoms): from 12 s (468 k-points, light settings) to 48 s (1,088 k-points, spin-polarised) on 4 vCPUs (AMD EPYC), summing to 5.9 min.", "r²SCAN single point, 5 runs (18 atoms, spin-polarised, light settings): from 13 s to 21 s (both of those: 252 k-points) on 16 vCPUs (AMD EPYC), summing to 81 s.", "r²SCAN relaxation, 4 runs (9 atoms, spin-polarised): from 16 s (468 k-points, 6 steps) to 36 s (468 k-points, 11 steps) on 16 vCPUs (AMD EPYC), summing to 1.7 min.", "r²SCAN single point (9 atoms, 864 k-points, spin-polarised): 65 s on 16 vCPUs (AMD EPYC).", "r²SCAN single point with band energies (9 atoms, 1,088 k-points, bands at 212 k-points, spin-polarised): 35 s on 16 vCPUs (AMD EPYC).", "Together these used 1.7 vCPU-hours."]}}